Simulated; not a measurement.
{"subject": "Diffusion of one W adatom on Mo(110) with Mg in a quarter of its top layer", "series": ["Adatoms on Mo(110) with Mg in a quarter of its top layer, in which the adatom changes", "W adatoms on Mo(110), with a solute in a quarter of its top layer, in which the solute changes"], "substrate": "The cell has Mg₄Mo₆₀ and one adatom, in 10.89 × 10.89 Å at 109°, and is 22.2 Å high. It was cut from the bcc crystal (a = 3.143 Å in r²SCAN+rVV10), with close-packed rows along x, and its lowest 32 atoms are held. The added element's arrangement is a chosen model, p(2×2), and wasn't compared with others, such as mixed, clustered or misfitted ones. The clean slab was relaxed in each semilocal method, also from one random shake, which found nothing lower by over 0.02 eV. No other reconstruction was tried, whatever the real face does.", "method": {"r²SCAN+rVV10": "Plane-wave PAW in the DFT code, with a cutoff of 450 eV (the middle of a smooth one), 3 × 3 k-points centred on Γ, Gaussian smearing of 0.15 eV extrapolated to zero, and a dipole correction. Spin is collinear, with a free moment. Each site and saddle is converged to 0.03 eV/Å on DFT's own forces, and each saddle's DFT curvature along its path is negative or nearly zero, unless a doubt says otherwise. Forces had an SCF tolerance of 1e-6 eV an atom, which is looser than the default. Each energy had the default, and the program's search for lower electronic states.", "PBEsol": "Converged in the same way at its own lattice constant (-0.4%), with a cutoff of 420 eV. Its points began at r²SCAN+rVV10's, and it had no search of its own for other sites or paths.", "RPBE": "Converged in the same way at its own lattice constant (+1.0%), with a cutoff of 420 eV. Its points began at r²SCAN+rVV10's, and it had no search of its own for other sites or paths.", "search": "The learned potential PET-MAD-S v1.6.0 and then PET-OMAD-S v1.0.0, corrected to this case's 36 r²SCAN+rVV10 points, proposed the structures. From 14 unlike places it found 2 sites and traced 4 paths between sites, and 2 exchanges with one surface atom, of which DFT followed the lowest if it came within about 0.6 eV of the hops. Every energy here is DFT's, but which sites a saddle joins, and the stability of each point in other directions, rest on that corrected potential.", "left_out": "The energies have no zero-point or thermal part, and no spin–orbit coupling. The cell is neutral, and the surface has no defects but those named."}, "known_errors": ["No measurement on a strained, capped, alloyed or partly covered metal was compared. Against 87 measured barriers on flat faces, mostly of metals, r²SCAN+rVV10's median error is 26% (0.08 eV), more often too high than too low, which misses our mark of 20%. Between cases that share an adatom or a substrate and differ by over 0.1 eV, it has the right order in 169 of 186 pairs, with a mean error of 47% of the mean difference. The measurements have errors too, and those of different laboratories sometimes differ severalfold. On the 67 that all three have, the median errors are 25% in r²SCAN+rVV10, 26% in PBEsol and 19% in RPBE.", "Against 26 measured adsorption energies of metal atoms, nearly all on metals, r²SCAN+rVV10's median error is 26% (0.53 eV; always guessing the measured median gives 15%), and it binds too strongly in 21. That misses our mark of 10%.", "A harder search from other starts, begun on another potential, was made for 24 random cases of this sort. It changed none of 31 barriers by over 0.03 eV, and 2 more had a value in only one of the searches. Rearranged structures are only met by chance, and it met one over 0.1 eV below the usual search's lowest in 1 of those cases. In one its lowest site was 1.6 eV (20%) higher.", "In 15 random cases on flat metals, two more layers with a finer k-mesh and more vacuum changed barriers by a mean of 0.01 eV (2% of their mean size) and at most 0.03 eV, and adsorption energies by a mean of 0.04 eV (1% or less of their mean size) and at most 0.14 eV. In 1 case the larger cell gave no barrier. In one more the two cells' lowest sites were unlike structures, 2.8 eV apart.", "In 11 random cases on flat metals, a wider cell changed barriers by a mean of 0.01 eV (3% of their mean size) and at most 0.07 eV, and adsorption energies by a mean of 0.04 eV (1% of their mean size) and at most 0.11 eV. In one more the two cells' lowest sites were unlike structures, 1.1 eV apart."], "meanings": "An adsorption energy is from the clean slab and the free atom, and is negative where the atom binds. A barrier for hopping is the highest saddle on the lowest route that was found from the adatom's lowest site to a copy of it, less that site's energy. A structure counts as rearranged, and not as a site, if an atom of the slab has left its place, or if the adatom lies over 2 Å below where it would touch the slab from above (by covalent radii). In an exchange the adatom takes a surface atom's place, and that atom becomes the adatom. Its barrier also counts from the lowest site.", "energies_eV": {"barrier for hopping, in the easiest direction": {"r²SCAN+rVV10": 2.335, "PBEsol": 2.348, "RPBE": 2.2}, "barrier for exchange with a surface atom": {"r²SCAN+rVV10": 2.188, "PBEsol": 2.129, "RPBE": 2.038}, "adsorption energy": {"r²SCAN+rVV10": -6.651, "PBEsol": -7.49, "RPBE": -6.248}, "energy after an exchange, from the adatom's lowest site": {"r²SCAN+rVV10": -2.258}}, "agreement_between_methods": ["The barrier for hopping spans 0.148 eV among these 3 methods, or 6% of their mean size.", "The adsorption energy spans 1.242 eV among these 3 methods, or 18% of their mean size.", "Of the easiest hop and exchange, exchange is lower in r²SCAN+rVV10, PBEsol and RPBE.", "They agree on the sign of each energy that more than one of them gives."], "rates_per_second": {"about": "At 25, 100, 250 and 400 °C, for crossing one copy of that saddle from the site that its barrier counts from, by transition-state theory with no tunnelling or recrossing. Every method takes r²SCAN+rVV10's prefactors, which treat the adatom alone, on a held slab, as a quantum harmonic oscillator. The prefactors haven't been checked against measurements, and an error of 0.1 eV in a barrier changes a rate 49-fold at 25 °C and 5.6-fold at 400 °C.", "hopping, in the easiest direction": {"prefactor": "6.3e12, 6.2e12, 6.2e12, 6.2e12 (from vibrations of 2.7, 2.7 and 5.4 THz at the site, and 1.4 and 4.6 THz across the saddle)", "r²SCAN+rVV10": "2.1e-27, 1.8e-19, 2.0e-10, 2.0e-5", "PBEsol": "1.3e-27, 1.2e-19, 1.5e-10, 1.6e-5", "RPBE": "4.1e-25, 1.2e-17, 4.0e-9, 2.1e-4", "fastest_over_slowest": "3.2e2, 1.0e2, 27, 13"}, "exchange with a surface atom": {"prefactor": "6.3e12, 6.2e12, 6.2e12, 6.2e12 (assumed to be that for hopping in the easiest direction, so these rates may be tenfold off or more)", "r²SCAN+rVV10": "6.5e-25, 1.8e-17, 5.2e-9, 2.6e-4", "PBEsol": "6.5e-24, 1.1e-16, 1.9e-8, 7.1e-4", "RPBE": "2.2e-22, 1.9e-15, 1.4e-7, 3.4e-3", "fastest_over_slowest": "3.4e2, 1.1e2, 28, 13"}}, "routes_in_r²SCAN+rVV10": {"barrier for hopping, in the easiest direction": "Routes of this height span the whole plane. On the corrected potential one of them has 3 moves, of 3.3, 2.1 and 2.0 Å, and advances by (1.8, -5.1) Å.", "barrier for exchange with a surface atom": "On the corrected potential the Mg atom that is pushed out ends 5.1 Å from where the adatom was."}, "sites_and_saddles_in_r²SCAN+rVV10": {"lowest site": {"place": "0.2 Å from a threefold site", "nearest_neighbours_A": "2 Mo at 2.43, 1 Mo at 2.52", "height_over_the_clean_slab's_outermost_atom_A": 1.16, "most_displaced_atom_of_the_slab": "Mo, by 0.14 Å", "adatom's_Bader_charge_e": -0.5, "adatom's_Hirshfeld_moment_muB": 0.0, "change_in_the_work_function_eV": -0.31, "atoms_around_the_adatom_A": "W 0.00 0.00 0.00; Mo 1.36 0.96 -1.77; Mo -0.45 -1.61 -1.77; Mo -1.49 1.05 -1.74; Mg 2.27 -1.61 -1.04; Mg 0.40 3.48 -1.06; Mg -3.15 -1.54 -1.06; Mo 0.47 -0.33 -3.90"}, "saddle of the hop": {"energy_over_the_lowest_site_eV": 2.335, "place": "0.4 Å from the site atop an atom", "nearest_neighbours_A": "1 Mo at 2.21", "height_over_the_clean_slab's_outermost_atom_A": 1.45, "most_displaced_atom_of_the_slab": "Mg, by 0.19 Å", "adatom's_Bader_charge_e": -0.47, "adatom's_Hirshfeld_moment_muB": 1.88, "cell's_moment_muB": 1.43, "change_in_the_work_function_eV": -0.25, "adatom's_rough_share_of_the_motion_along_the_path": 0.86, "atoms_around_the_adatom_A": "W 0.00 0.00 0.00; Mo -0.43 0.06 -2.16; Mg 2.37 0.04 -1.55; Mo 0.52 -2.50 -2.00; Mg -3.08 0.06 -1.27; Mo -1.34 2.63 -2.02; Mo 1.41 2.60 -2.07; Mo -2.23 -2.51 -2.12"}, "saddle of the exchange": {"energy_over_the_lowest_site_eV": 2.188, "nearest_neighbours_A": "2 Mo at 2.35", "height_over_the_clean_slab's_outermost_atom_A": 1.09, "most_displaced_atom_of_the_slab": "Mg, by 2.24 Å, with its neighbours 2 Mo at 2.82, 1 W at 3.05 Å", "adatom's_Bader_charge_e": -0.39, "adatom's_Hirshfeld_moment_muB": 0.8, "cell's_moment_muB": 0.47, "change_in_the_work_function_eV": -0.49, "adatom's_rough_share_of_the_motion_along_the_path": 0.64, "atoms_around_the_adatom_A": "W 0.00 0.00 0.00; Mo 0.40 1.57 -1.70; Mo -1.34 -0.90 -1.70; Mg 2.45 -1.73 0.58; Mo -2.40 1.69 -1.63; Mo 3.03 1.68 -1.65; Mo -0.58 -3.43 -1.65; Mo -0.56 0.39 -3.87"}, "end of the exchange": {"energy_over_the_lowest_site_eV": -2.258, "nearest_neighbours_A": "2 Mo at 2.63, 2 Mo at 2.64, 2 Mo at 2.72, 1 Mo at 3.08, 1 Mo at 3.11", "height_over_the_clean_slab's_outermost_atom_A": -0.53, "most_displaced_atom_of_the_slab": "Mg, by 2.87 Å, with its neighbours 2 Mo at 2.77, 1 Mo at 3.06, 1 W at 3.18 Å", "place": "in the place of the atom that it pushed out", "adatom's_Bader_charge_e": -0.29, "adatom's_Hirshfeld_moment_muB": 0.0, "change_in_the_work_function_eV": -0.47, "atoms_around_the_adatom_A": "W 0.00 0.00 0.00; Mo 2.62 0.08 -0.08; Mo 0.80 -2.50 -0.08; Mo -0.87 2.50 -0.06; Mo -2.64 -0.01 -0.06; Mo 0.88 1.31 -2.22; Mo -0.94 -1.27 -2.22; Mo 1.77 -1.25 -2.20; Mo -1.81 1.28 -2.19; Mo 1.79 2.60 -0.05; Mo -1.86 -2.55 -0.05; Mg 1.90 -1.34 2.18"}, "other site 1": {"energy_over_the_lowest_site_eV": 0.997, "nearest_neighbours_A": "1 Mo at 2.39, 2 Mo at 2.47, 1 Mg at 2.75", "height_over_the_clean_slab's_outermost_atom_A": 1.21, "most_displaced_atom_of_the_slab": "Mg, by 1.27 Å, with its neighbours 1 W at 2.75, 2 Mo at 2.88, 1 Mo at 2.90, 2 Mo at 3.00 Å", "adatom's_Bader_charge_e": -0.57, "adatom's_Hirshfeld_moment_muB": 0.0, "change_in_the_work_function_eV": -0.35, "atoms_around_the_adatom_A": "W 0.00 0.00 0.00; Mo -0.86 -1.21 -1.87; Mo 1.78 -0.37 -1.68; Mo -0.94 1.55 -1.67; Mg 1.58 2.24 -0.21; Mo 0.22 0.32 -3.97; Mo 0.16 -3.64 -1.84; Mo -3.49 -1.06 -1.84"}}, "clean_surface": {"work_function_eV": {"r²SCAN+rVV10": 4.46, "PBEsol": 4.39, "RPBE": 4.17}}, "free_atom": {"moment_muB": {"r²SCAN+rVV10": 6.0, "PBEsol": 6.0, "RPBE": 6.0}, "note": "Each is that method's lowest state, while the real atom has 4 unpaired electrons (by ASE's table)."}, "run_times": ["r²SCAN+rVV10 relaxation of a bulk metal in the DFT code (1 atoms): 9 s on 8 vCPUs (AMD EPYC).", "r²SCAN+rVV10 relaxation of a clean slab (64 atoms): 404 s on 16 vCPUs (AMD EPYC).", "search for sites and paths on the learned potential PET-MAD-S v1.6.0 (65 atoms): 748 s on 8 vCPUs (AMD EPYC).", "r²SCAN+rVV10 single points that steer the search in the DFT code, 8 runs (65 atoms): 17 to 33 s each on one H100.", "search for sites and paths on the learned potential PET-OMAD-S v1.0.0, corrected to the DFT points so far, 4 runs (65 atoms): 199 to 336 s each on 8 vCPUs (AMD EPYC, Intel Xeon).", "r²SCAN+rVV10 points that settle a minimum, and its search for lower states, in the DFT code, 3 runs (65 atoms): 42 to 53 s each on one H100.", "r²SCAN+rVV10 points that settle a saddle, and its search for lower states, in the DFT code, 3 runs (65 atoms): 48 to 62 s each on one H100.", "r²SCAN+rVV10 single point of a clean slab, with the search for lower states, in the DFT code (64 atoms): 578 s on 16 vCPUs (AMD EPYC).", "r²SCAN+rVV10 states of a free atom in the DFT code (1 atoms): 31 s on 8 vCPUs (AMD EPYC).", "r²SCAN+rVV10 single points for the adatom's vibrations in the DFT code, 2 runs (65 atoms): 30 to 35 s each on one H100.", "PBEsol relaxation of a bulk metal in the DFT code (1 atoms): 7 s on 8 vCPUs (AMD EPYC).", "PBEsol relaxation of a clean slab, 2 runs (64 atoms): 28 to 465 s each on 16 vCPUs (AMD EPYC, Intel Xeon).", "PBEsol single point of a clean slab, with the search for lower states, in the DFT code (64 atoms): 299 s on 16 vCPUs (AMD EPYC).", "PBEsol states of a free atom in the DFT code (1 atoms): 13 s on 8 vCPUs (AMD EPYC).", "PBEsol points that settle a minimum, and its search for lower states, in the DFT code (65 atoms): 28 s on one H100.", "PBEsol points that settle a saddle, and its search for lower states, in the DFT code, 2 runs (65 atoms): 39 to 45 s each on one H100.", "RPBE relaxation of a bulk metal in the DFT code (1 atoms): 7 s on 8 vCPUs (AMD EPYC).", "RPBE relaxation of a clean slab, 2 runs (64 atoms): 32 to 222 s each on 16 vCPUs (AMD EPYC, Intel Xeon).", "RPBE single point of a clean slab, with the search for lower states, in the DFT code (64 atoms): 309 s on 16 vCPUs (AMD EPYC).", "RPBE states of a free atom in the DFT code (1 atoms): 13 s on 8 vCPUs (AMD EPYC).", "RPBE points that settle a minimum, and its search for lower states, in the DFT code (65 atoms): 30 s on one H100.", "RPBE points that settle a saddle, and its search for lower states, in the DFT code, 2 runs (65 atoms): 40 to 61 s each on one H100."]}